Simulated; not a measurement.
{"molecule": "GaCl2(OiPr)", "what": "The cross section and rate for the ionisation of dichloro(isopropoxo)gallium by electrons, with its polarisability, in the gas", "formula": "C3H7Cl2GaO", "ligands": {"OiPr": "isopropoxo"}, "about": "Each species is calculated as one molecule in vacuum, in its lowest form found. Molecules are chosen to fill series, and some have never been made.", "series": ["The ions of MCl2(OiPr), in the gas", "The ions of Ga(OiPr)X2, in the gas", "The ions of GaCl2X, in the gas", "The ions of GaClₙ(OiPr), in the gas", "The ions of GaCl₃₋ₙ(OiPr)ₙ, in the gas"], "method": {"structure": "The lowest form found of the neutral, a singlet, from starts that the learned potential OrbMol-v2 proposed. It was relaxed in ωB97X-D3(BJ), in PySCF.", "cross_section": "The binary-encounter-Bethe (BEB) model of Kim and Rudd (Phys. Rev. A 50, 3954), a formula with no fitted constant, on the binding and kinetic energies of Hartree–Fock orbitals from PySCF 2.15.1. Those are in def2-TZVP. The level with the largest share (94%) of the orbital that ωB97X-D3(BJ)'s ion lacks is moved to ωB97M-V's vertical ionisation energy, as is any that lies above that, and the others keep Hartree–Fock's energies, which are often too deep. The rates depend strongly on those levels, so they're rougher than the peak. It's the total over all the ions that a collision gives, but leaves out excitation followed by autoionisation. Orbitals of like energies are listed together. Atoms beyond Ne have that basis uncontracted, and SBKJC core potentials, after Huo and Kim (Chem. Phys. Lett. 319, 576). Ionisation from those cores is left out.", "on_G₀W₀'s_levels": "The same sum, on ωB97X-D3(BJ)'s orbitals in that basis, with their binding energies from PySCF's G₀W₀ (density-fitted, by analytic continuation), and with no level moved. Each estimates a band of the photoelectron spectrum, without spin–orbit coupling, though beyond about 20 eV a real band often breaks up into satellites. Levels that DFT puts deeper than 40 eV only keep DFT's energies, and are marked so. A level's make-up is Löwdin's, in the free atoms' orbitals.", "dipole_and_polarisability": "ωB97M-V without its VV10 term, in PySCF, with all electrons in x2c-TZVPPall and diffuse functions. The polarisability is the electronic part alone, from the dipole in small static fields."}, "checks_against_measurements": ["On 13 measured peak cross sections of main-group molecules (etchants, CO2 and halides of Si, Ga, Ge and Sn), BEB on Hartree–Fock's levels is off by a mean of 1.54 Å² (20.6%), and it misses the limits that were set beforehand (20% in values, 50% in their differences, and 85% of those with the right sign). Its mean signed error is -9.8%, and its largest is 3.71 Å². Its differences between related molecules are 38% off, and 10 of the 11 that are clearly not zero have the right sign. On those 13, BEB on G₀W₀'s levels is off by 22.7%, and misses the limits too. On 7 more (alcohols, oxides of nitrogen and C2H2), which are too few to judge, the two are off by 12.5% and 20.6%, or 16.1% and 19.5% with a rough value for SiMe4.", "The rates, and the cross sections away from the peak, aren't checked.", "On 240 measured photoelectron bands up to 20 eV, of 50 small closed-shell molecules with no metal (matched in order), G₀W₀ is off by a mean of 0.24 eV (1.6%) and at most 1.0 eV, which passes the limit of 3% that was set beforehand. On 58 measured first bands of closed shells, many with heavy atoms, G₀W₀ is off by a mean of 0.15 eV (1.3%) and at most 0.5 eV, which passes the limit of 3% that was set beforehand. Radicals' aren't checked.", "On 16 measured polarisabilities (of hydrides, halides, three metallocenes and OsO4), ωB97M-V is off by a mean of 0.31 Å³ (3.6%), which passes the limit of 6% that was set beforehand, as do its trends. It had no case like this one, so this counts as unchecked."], "vertical_ionisation_energy_eV": {"ωB97M-V": 10.43, "PBE0-D3(BJ)": 10.21, "r²SCAN-D4": 9.99, "B2GP-PLYP-D3(BJ)": 10.58, "CCSD(T)": 10.61}, "Hartree–Fock_orbitals_[binding_eV,kinetic_eV,electrons]": [[12.1, 49.8, 2, "moved to the ionisation energy"], [12.3, 47.0, 2], [12.7, 25.6, 4], [13.1, 28.1, 2], [13.3, 24.1, 2], [14.0, 33.6, 4], [14.5, 33.4, 2], [14.8, 35.6, 2], [14.9, 28.4, 2], [16.0, 28.1, 2], [16.8, 34.0, 4], [18.7, 36.1, 2], [21.7, 40.5, 2], [25.7, 35.2, 2], [28.3, 45.8, 2], [29.5, 31.8, 4], [33.8, 325.7, 6], [33.9, 352.0, 4], [36.8, 102.0, 2], [125.0, 166.7, 6], [180.9, 88.5, 2], [306.0, 436.0, 6], [559.4, 794.5, 2]], "BEB_cross_section_Å²": {"12 eV": 0.143, "15 eV": 1.39, "20 eV": 5.27, "30 eV": 11.0, "50 eV": 16.0, "70 eV": 17.3, "100 eV": 17.1, "200 eV": 13.9, "500 eV": 8.39, "1000 eV": 5.18}, "its_peak": {"eV": 79, "Å²": 17.4}, "BEB_rate_coefficient_for_Maxwellian_electrons_m³_per_s": {"kT = 2 eV": {"value": 2e-16, "with_the_methods'_highest_and_lowest_ionisation_energies": [2e-16, 2.3e-16]}, "kT = 3 eV": {"value": 2.2e-15, "with_the_methods'_highest_and_lowest_ionisation_energies": [2.2e-15, 2.3e-15]}, "kT = 5 eV": {"value": 1.8e-14, "with_the_methods'_highest_and_lowest_ionisation_energies": [1.8e-14, 1.8e-14]}, "kT = 10 eV": {"value": 1.1e-13, "with_the_methods'_highest_and_lowest_ionisation_energies": [1.1e-13, 1.1e-13]}}, "on_G₀W₀'s_levels": {"G₀W₀_levels_[binding_eV,kinetic_eV,electrons,make-up]": [[10.8, 55.2, 2, "59% O 2p, 21% C 2p"], [11.2, 53.3, 2, "46% O 2p, 22% C 2p"], [12.0, 26.3, 4, "98% Cl 3p"], [12.3, 30.3, 2, "79% Cl 3p"], [12.6, 25.0, 2, "78% Cl 3p"], [13.1, 34.5, 2, "54% C 2p, 31% H 1s"], [13.1, 36.3, 2, "54% Cl 3p"], [13.6, 33.6, 2, "33% C 2p, 26% H 1s"], [13.8, 33.1, 2, "31% Cl 3p, 29% C 2p"], [14.1, 28.1, 2, "58% C 2p, 36% H 1s"], [15.0, 31.4, 2, "37% C 2p, 29% Cl 3p"], [15.4, 34.3, 2, "40% C 2p"], [15.8, 30.2, 2, "53% C 2p"], [17.2, 36.1, 2, "34% C 2p, 27% O 2p"], [19.6, 43.6, 2, "27% H 1s, 27% C 2s"], [22.8, 36.2, 2, "48% C 2s, 32% H 1s"], [24.7, 65.9, 2, "47% C 2s, 20% H 1s"], [24.9, 104.3, 2, "64% Cl 3s, 23% Ga 3d"], [25.4, 110.6, 2, "60% Cl 3s, 26% Ga 3d"], [27.5, 310.9, 2, "86% Ga 3d"], [27.8, 258.4, 4, "74% Ga 3d, 21% Cl 3s"], [27.9, 353.1, 4, "100% Ga 3d"], [31.0, 80.7, 2, "60% O 2s"], [106.9, 165.5, 6, "100% Ga 3p", "DFT's"], [157.7, 87.8, 2, "99% Ga 3s", "DFT's"], [280.1, 435.5, 6, "99% C 1s", "DFT's"], [523.2, 793.9, 2, "100% O 1s", "DFT's"]], "BEB_cross_section_Å²": {"12 eV": 0.15, "15 eV": 2.06, "20 eV": 6.49, "30 eV": 12.7, "50 eV": 17.9, "70 eV": 19.1, "100 eV": 18.8, "200 eV": 15.2, "500 eV": 9.22, "1000 eV": 5.7}, "its_peak": {"eV": 76, "Å²": 19.2}, "BEB_rate_coefficient_for_Maxwellian_electrons_m³_per_s": {"kT = 2 eV": 2.8e-16, "kT = 3 eV": 2.9e-15, "kT = 5 eV": 2.2e-14, "kT = 10 eV": 1.2e-13}, "agreement": "Its first level, at 10.83 eV, is 4% above ωB97M-V's vertical ionisation energy. Its peak is 10% above that on Hartree–Fock's levels, and its rate at kT = 3 eV is 30% above theirs."}, "in_ωB97M-V": {"dipole_moment_D": 1.89, "mean_polarisability_Å³": 14.3}, "atoms_in_ωB97X-D3(BJ)_Å": "Ga 0.000 0.000 0.000; Cl 0.664 -1.723 1.044; Cl -2.057 0.256 -0.389; C 3.202 2.424 -0.379; C 2.557 1.046 -0.350; C 3.090 0.126 -1.441; O 1.142 1.232 -0.517; H 2.784 3.062 0.414; H 4.290 2.347 -0.231; H 3.012 2.909 -1.349; H 2.752 0.580 0.634; H 4.179 -0.012 -1.342; H 2.621 -0.870 -1.380; H 2.878 0.554 -2.433", "run_times": ["ωB97X-D3(BJ) relaxations of a neutral species, with its vibrations, and its single points in four functionals and with spin–orbit coupling, and its ions at that structure, its Hartree–Fock orbitals and its dipole in small fields, in PySCF (14 atoms): 790 s on 8 vCPUs (AMD EPYC).", "ωB97X-D3(BJ) single points of a neutral and its cation, with the neutral's Hartree–Fock orbitals and G0W0 levels, in PySCF (14 atoms): 194 s on 8 vCPUs (AMD EPYC)."]}